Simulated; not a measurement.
{"material": "amorphous Hf₆₃Si₃₇ oxide", "nominal_atomic_percent": {"Hf": 21.0, "O": 66.67, "Si": 12.33}, "how_its_cells_were_made": "The learned potential PET-MAD-S 1.6 cooled 6 melts of about 100 atoms (starting temperature 4000 to 4500 K) at 87 to 99 K/ps, with its pressure corrected to DFT's, to 45% of their starting temperature, and then to 300 K in a few ps. VASP, in r²SCAN+rVV10 without spin, then relaxed each glass's atoms and volume at 0 K. Springs kept the hot anions from pairing. So fast a quench leaves more disorder than a real glass has, and the composition may really crystallise or unmix.", "cell": "Number 2 of 6. One cell's values scatter about the glass's.", "atoms_in_the_cell": {"Hf": 21, "O": 68, "Si": 13}, "structure": {"method": "A learned potential's quench, last relaxed in r²SCAN+rVV10 by our DFT code.", "cubic_cell_side_angstrom": 10.934, "positions_angstrom": {"Hf": [[1.62, 0.74, 8.57], [10.75, 9.14, 7.23], [4.98, 9.15, 8.37], [0.62, 3.85, 9.56], [7.46, 8.45, 2.47], [3.16, 10.09, 0.13], [0.19, 3.85, 3.63], [8.76, 6.63, 4.88], [5.87, 5.42, 3.24], [3.33, 7.49, 2.03], [3.62, 2.31, 1.02], [0.11, 9.35, 3.66], [8.04, 7.82, 8.14], [5.98, 6.88, 10.85], [8.32, 4.55, 9.27], [9.4, 3.48, 6.4], [6.22, 3.73, 6.13], [3.67, 2.55, 4.2], [0.49, 7.94, 10.1], [6.39, 10.34, 0.03], [8.63, 4.83, 1.38]], "O": [[10.24, 4.09, 8.07], [4.71, 0.46, 0.54], [9.96, 4.29, 10.65], [8.84, 9.85, 6.88], [2.79, 4.17, 5.55], [8.2, 5.92, 7.92], [3.28, 10.7, 9.19], [4.62, 10.26, 4.48], [10.66, 7.52, 0.96], [2.16, 8.4, 0.3], [4.68, 4.0, 7.32], [5.91, 5.06, 1.16], [3.69, 9.49, 2.18], [4.24, 1.16, 2.81], [3.83, 6.28, 0.28], [10.65, 0.31, 4.38], [3.66, 3.6, 2.48], [1.26, 5.96, 10.1], [10.32, 1.03, 1.41], [0.75, 9.87, 9.06], [7.99, 1.14, 2.91], [9.45, 3.18, 2.83], [6.17, 4.98, 9.6], [8.06, 6.06, 10.86], [1.84, 5.97, 1.67], [7.61, 3.41, 0.08], [6.26, 7.54, 9.03], [5.13, 3.98, 4.47], [3.58, 7.68, 8.23], [10.47, 5.28, 2.26], [1.27, 5.47, 4.07], [9.15, 9.77, 2.44], [6.49, 10.29, 9.06], [0.01, 2.6, 5.42], [2.24, 1.36, 5.05], [3.81, 6.17, 3.71], [7.26, 8.47, 0.51], [9.43, 7.52, 6.46], [6.85, 0.02, 5.58], [2.06, 0.99, 0.62], [4.78, 8.86, 10.61], [8.07, 0.31, 0.45], [7.14, 3.78, 2.76], [2.32, 2.66, 7.84], [0.68, 9.02, 5.5], [7.71, 3.37, 7.56], [6.21, 10.07, 2.39], [7.8, 8.61, 4.57], [6.57, 8.63, 6.83], [1.5, 7.89, 2.95], [5.5, 7.35, 2.23], [0.54, 0.4, 6.88], [5.07, 1.81, 5.57], [1.27, 2.37, 2.69], [1.27, 10.47, 2.47], [9.67, 8.29, 9.13], [2.36, 5.21, 7.94], [2.36, 3.86, 10.92], [6.96, 5.52, 5.18], [2.65, 6.8, 5.96], [7.9, 2.74, 5.06], [0.97, 7.48, 7.96], [10.14, 7.41, 3.53], [4.96, 2.9, 10.7], [4.53, 10.52, 6.99], [7.82, 6.37, 2.81], [9.76, 4.86, 5.07], [0.51, 1.92, 9.64]], "Si": [[8.05, 2.64, 3.44], [2.41, 5.48, 0.22], [2.67, 5.71, 4.79], [0.93, 0.98, 1.87], [7.56, 9.56, 5.92], [0.34, 6.78, 2.31], [5.24, 0.19, 5.72], [3.08, 3.93, 7.22], [6.08, 3.98, 10.87], [0.7, 1.07, 5.39], [8.91, 0.34, 1.8], [4.73, 10.51, 2.9], [2.4, 6.84, 7.56]]}}, "density": {"method": "The volume that VASP's r²SCAN+rVV10 gave after the learned potential's quench.", "known_error": "It was 4% from the measured density (root mean square) in 45 oxide glasses and dense films.", "g_per_cm3": 6.61}, "thermal_conductivity": {"method": "Calculated by the harmonic theory of Allen and Feldman, in r²SCAN+rVV10 without spin, by our plane-wave PAW DFT code. That relaxed the cell's atoms again at its volume, to 0.003 eV/Å, and found its force constants by perturbation theory, at 500 eV and Γ. They were interpolated to 4×4×4 wavevectors, with the long-ranged forces of the Born charges. A mode's diffusivity sums its couplings to the others by the heat flux, and we gave that sum's delta function a Gaussian's standard deviation of 1.3 meV, which is four spacings of the lower half of the modes. The modes have Bose–Einstein statistics, and the structure is frozen at every temperature. Anharmonicity, the long free paths of sound waves, any electrons' heat and a film's interfaces are left out.", "known_error": "It usually reads low, and it failed its check on films. For about 55 bulk oxide glasses at room temperature, it gave a median 0.8 of the measured value, and 0.65 to 1.1 for eight in ten. About a quarter of those were measured as diffusivities, which we multiplied by our own heat capacities. For 19 oxide and nitride films the median was 0.8 too, but that range was 0.5 to 1.6, and it predicted the changes between one laboratory's films no better than assuming none. In–Zn and In–Ga–Zn oxides read 0.45 to 0.75, and no oxide of Hf or Zr could be checked. Other temperatures are nearly unchecked, and the cold values can be much lower still, as Si₃N₄'s was at 100 K.", "at_300_k_w_per_m_k": 0.64, "along_x_y_and_z_at_300_k_w_per_m_k": [0.641, 0.622, 0.658], "by_temperature_w_per_m_k": {"100 K": 0.332, "150 K": 0.444, "200 K": 0.529, "250 K": 0.593, "300 K": 0.64, "400 K": 0.704, "500 K": 0.741, "600 K": 0.765}}, "dielectric_response": {"method": "Perturbation theory in r²SCAN+rVV10 by our DFT code, on a shifted 2×2×2 mesh, with the ions' part from the harmonic modes at Γ. One soft mode can dominate that part in a cell.", "known_error": "These weren't themselves checked against measurements. In 356 oxide cells both constants were a median 2% above those of a method in VASP, whose static constant erred by about 25% against measured oxides. That one was 1.6 to 1.8 times too high for five of nine films with much La or Zr, and only 0.4 to 0.6 of the four highest measured constants, those of Nb₂O₅, SrTa₂O₆, LaLuO₃ and a bismuth borate.", "electronic_dielectric_constant": 3.47, "static_dielectric_constant": 16.6, "mean_born_charges_e": {"Hf": 4.76, "O": -2.14, "Si": 3.53}}, "run_times": ["r²SCAN+rVV10 relaxation, perturbation theory with a field and Allen–Feldman sums in our DFT code (102 atoms): 680 s on 16 vCPUs (AMD EPYC)."]}